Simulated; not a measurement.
{"material": "amorphous SiO₂/largely crystalline HfO₂ with an oxide layer of Ho", "family": "dipole layers between amorphous silica and largely crystalline hafnia", "design": {"dopant": "Ho", "codopant": null, "share": 50}, "added_cations_1e14_per_cm2": {"Ho": 7.26}, "method": "Learned potentials made this structure. NEP89 quenched the two films, and PET-MAD relaxed them, and then, with every mass set to 25 u, melted the middle of the stack at 5000 K, held it at 3200 K for 4.5 ps, cooled it to 1400 K in 9 ps and then to 100 K, and relaxed it. r²SCAN in our DFT code at 500 eV (PAW, Γ point, dipole correction) then relaxed it for up to 12 steps, towards 0.12 eV/Å. Atoms tagged 0 stayed where the potentials put them, and those tagged 2 moved as one body. The undoped stacks' and crystalline oxides' values were calculated beforehand in our DFT code, with the same PAW files. A threshold shift is the vacuum step of a blank, which is the same stack with a layer of HfO₂, less this stack's. The learned potential is poor for open 4f shells, so it melted Y in place of Ho, and only the DFT relaxation tells the two apart. There Ho is trivalent, with its 4f electrons held in the core, so their levels are left out of the gap.", "check_against_measurements": "This method missed its check: for six elements, differences between mean shifts were 0.32 V off, where 0.25 was allowed and predicting no change gives 0.44. That supports a large change's direction, and not its size. The other quantities are unchecked. No measured shift was compared for Ho.", "limits": "There is no silicon channel, gate metal or fixed charge, and the layer was put at the interface by hand. The potentials have no explicit long-range electrostatics. PET-MAD's energies favour large dipoles more than r²SCAN's do, so it probably exaggerates differences between layers. The slab's free faces can set its gap. The melt's height is fixed by an assumed volume for each oxide, which the added thickness mostly repeats.", "note": "This is one small glass. Its step scatters from glass to glass by 0.6 to 1.2 V, depending on the layer, so only the mean of many is a prediction. A state's shares are as our DFT code divides it among the atoms, and another division would give other shares.", "caution": "Some of these results are doubtful; see the notes after them.", "zero_of_the_shifts": "The blank only adds HfO₂ to HfO₂, which should shift nothing, yet its vacuum step lies 0.26 ± 0.05 V from that of the stack with no layer, for an unknown cause. So the zero of these shifts is unsure by about that much, and those from the blank were mostly more negative than the measured ones.", "threshold_shift_of_all_cells_V": {"mean": -0.288, "standard_error": 0.065, "cells": 128, "mean_from_the_stack_with_no_layer": -0.023}, "r2SCAN": {"vacuum_step_hafnia_less_silica_eV": -1.429, "slab_gap_eV": 3.66, "highest_filled_state_shares": {"O": 0.95, "Si": 0.03, "Hf": 0.0, "Ho": 0.02}, "lowest_empty_state_shares": {"O": 0.4, "Si": 0.0, "Hf": 0.6, "Ho": 0.0}, "threshold_shift_V": 0.163, "largest_force_left_eV_per_angstrom": 0.165, "dopants": {"Ho": {"effective_coordination_number": 5.12, "oxygen_bond_angstrom": 2.231, "share_of_its_oxygens_on_Si": 0.61, "share_of_its_oxygens_on_Hf": 0.48}}, "Si_O_Si_bridges": 39, "oxygens_on_one_Si": 18, "O_O_bonds": 0}, "structure_from_the_learned_potentials": {"cell_angstrom": [10.5, 10.5, 29.0], "elements": "O O Si O O O O O O Si Si O Si Si Si O O O Si O O O Si O O O Si Si O O Si O O O Si O Si O O Si O O O O O Si O Si O Si Si O O Si Si Si O O O O O Si O O O O Si Si O O O O Hf O O Hf Hf O O Hf O O O Hf O O O O O O O O O Hf O O O Hf Hf O O Hf O Hf O O Hf O Hf O Hf O O O Hf O Hf Hf O O O O O Hf Hf O Hf Hf Hf Hf O O O O O O Hf O O O O Hf O O O O Ho Ho O O O O Ho O Ho O O Ho Ho O O O Ho Ho", "tags": "01111011100000101111101111100001011011100010001001100011011011101101010121122121111122211211222211222111122221212111122222112112111111221122222211111111111111111111", "positions_angstrom": [[4.499, 5.243, 8.0], [1.845, 2.771, 9.86], [6.667, 0.054, 16.445], [6.171, 5.067, 13.045], [2.938, 6.588, 13.19], [5.368, 9.921, 7.83], [7.865, 3.862, 11.148], [1.214, 9.637, 10.803], [7.96, 6.844, 10.89], [0.792, 3.009, 8.651], [7.914, 2.068, 6.376], [8.447, 5.785, 8.51], [2.76, 0.124, 5.636], [0.438, 2.083, 5.866], [9.114, 6.404, 9.827], [2.792, 8.955, 5.222], [1.985, 4.492, 12.01], [10.062, 7.7, 9.552], [9.772, 3.286, 15.093], [5.538, 4.808, 10.41], [9.968, 5.232, 10.54], [0.823, 3.657, 5.481], [5.201, 8.528, 10.391], [6.06, 1.162, 9.848], [9.431, 8.804, 11.802], [7.591, 1.004, 12.277], [1.529, 3.022, 11.446], [3.788, 9.513, 8.023], [1.086, 4.467, 7.932], [6.609, 2.054, 5.371], [2.963, 7.455, 6.053], [5.348, 7.248, 9.416], [4.731, 3.863, 5.746], [5.758, 2.734, 12.055], [4.604, 5.809, 9.54], [4.02, 1.155, 5.217], [2.362, 6.114, 11.787], [1.094, 7.12, 11.544], [6.751, 9.089, 10.626], [8.201, 5.135, 7.052], [9.337, 1.757, 5.623], [6.716, 5.608, 6.484], [10.427, 2.969, 11.761], [8.079, 3.522, 7.08], [2.84, 0.066, 7.255], [6.01, 0.874, 8.246], [7.591, 10.305, 17.818], [5.057, 2.26, 5.904], [9.622, 5.495, 6.282], [9.412, 3.72, 10.734], [6.222, 1.185, 11.493], [3.342, 8.028, 7.53], [1.396, 0.926, 5.176], [5.08, 5.308, 6.471], [5.381, 5.146, 14.524], [6.351, 4.212, 11.66], [7.493, 1.018, 7.567], [4.559, 8.256, 11.812], [3.959, 4.432, 14.466], [1.676, 6.366, 6.07], [3.223, 6.027, 10.371], [7.85, 8.308, 11.601], [9.783, 2.993, 9.314], [4.261, 6.503, 5.673], [3.942, 9.483, 9.699], [0.072, 1.88, 15.096], [0.707, 5.04, 6.42], [0.283, 8.37, 10.884], [0.707, 1.94, 7.448], [2.291, 1.97, 12.396], [5.08, 1.998, 7.516], [5.109, 0.308, 12.286], [9.078, 4.677, 22.285], [5.559, 0.115, 20.04], [7.175, 2.447, 18.579], [3.827, 2.09, 23.391], [7.327, 2.091, 23.393], [2.042, 2.086, 19.838], [5.576, 6.039, 23.766], [2.133, 8.684, 18.333], [2.071, 10.039, 20.159], [5.608, 9.304, 16.254], [9.084, 4.838, 20.138], [9.096, 8.751, 18.194], [0.323, 8.814, 22.009], [9.08, 3.235, 23.815], [3.826, 8.813, 22.006], [0.245, 4.854, 18.121], [4.314, 2.606, 18.551], [3.831, 6.091, 21.807], [2.444, 2.377, 16.23], [2.988, 7.859, 16.64], [7.321, 8.812, 22.008], [9.071, 9.926, 22.292], [7.325, 6.093, 21.807], [9.072, 0.791, 23.765], [2.171, 4.883, 20.032], [0.325, 6.206, 19.632], [5.574, 9.929, 22.296], [7.331, 3.563, 21.999], [2.076, 3.232, 23.809], [0.374, 0.913, 19.686], [2.833, 0.101, 17.808], [5.827, 3.491, 17.476], [7.399, 4.818, 18.11], [0.327, 6.094, 21.806], [5.579, 4.679, 22.284], [5.576, 0.794, 23.772], [0.324, 7.336, 23.396], [9.193, 2.052, 19.958], [3.825, 7.337, 23.395], [6.654, 7.463, 18.351], [9.071, 8.481, 23.82], [5.558, 5.232, 20.221], [7.444, 0.818, 19.694], [4.107, 7.992, 18.876], [7.327, 6.105, 19.624], [0.325, 2.09, 23.389], [2.075, 6.037, 23.762], [3.829, 3.561, 21.997], [2.075, 0.79, 23.762], [0.323, 0.842, 21.806], [8.672, 8.042, 16.408], [9.073, 3.496, 18.508], [7.322, 7.337, 23.396], [9.048, 7.321, 19.618], [1.14, 0.832, 16.468], [2.075, 9.924, 22.29], [5.035, 7.464, 17.093], [3.77, 6.163, 19.707], [1.961, 7.349, 19.871], [0.272, 2.124, 17.948], [0.268, 10.028, 18.087], [9.023, 10.023, 20.078], [3.833, 0.842, 21.808], [2.075, 8.48, 23.818], [3.676, 0.892, 19.532], [0.705, 9.772, 15.307], [7.322, 0.843, 21.809], [0.327, 3.562, 21.995], [5.572, 8.484, 23.824], [2.079, 4.676, 22.284], [9.075, 6.039, 23.764], [5.578, 3.237, 23.81], [0.427, 4.456, 14.968], [7.582, 0.049, 15.088], [9.872, 6.085, 16.236], [6.978, 2.092, 14.153], [6.037, 1.574, 16.372], [0.375, 7.483, 17.871], [3.219, 9.531, 13.827], [6.196, 4.144, 15.561], [5.303, 8.841, 13.775], [10.463, 7.232, 14.572], [2.024, 7.951, 14.654], [9.021, 3.707, 16.478], [7.371, 8.32, 13.136], [2.227, 3.354, 14.294], [2.19, 3.491, 18.169], [8.632, 3.29, 13.988], [4.38, 5.411, 17.83], [5.357, 6.703, 15.109], [9.231, 9.015, 14.457], [2.976, 10.32, 11.87]]}, "structure_after_r2SCAN": {"cell_angstrom": [10.5, 10.5, 29.0], "elements": "O O Si O O O O O O Si Si O Si Si Si O O O Si O O O Si O O O Si Si O O Si O O O Si O Si O O Si O O O O O Si O Si O Si Si O O Si Si Si O O O O O Si O O O O Si Si O O O O Hf O O Hf Hf O O Hf O O O Hf O O O O O O O O O Hf O O O Hf Hf O O Hf O Hf O O Hf O Hf O Hf O O O Hf O Hf Hf O O O O O Hf Hf O Hf Hf Hf Hf O O O O O O Hf O O O O Hf O O O O Ho Ho O O O O Ho O Ho O O Ho Ho O O O Ho Ho", "tags": "01111011100000101111101111100001011011100010001001100011011011101101010121122121111122211211222211222111122221212111122222112112111111221122222211111111111111111111", "positions_angstrom": [[4.499, 5.243, 8.0], [1.867, 2.744, 9.829], [6.521, -0.499, 16.274], [6.097, 4.861, 13.018], [3.194, 6.382, 13.158], [5.368, 9.921, 7.83], [7.832, 3.713, 11.091], [1.069, 9.522, 10.958], [7.834, 6.735, 10.85], [0.792, 3.009, 8.651], [7.914, 2.068, 6.376], [8.447, 5.785, 8.51], [2.76, 0.124, 5.636], [0.438, 2.083, 5.866], [9.062, 6.305, 9.882], [2.792, 8.955, 5.222], [1.961, 4.375, 12.03], [10.083, 7.557, 9.71], [9.686, 2.64, 14.888], [5.508, 4.702, 10.41], [9.904, 5.158, 10.642], [0.823, 3.657, 5.481], [5.1, 8.5, 10.35], [6.083, 1.134, 9.822], [9.292, 8.541, 11.957], [7.455, 0.673, 12.248], [1.538, 2.91, 11.414], [3.788, 9.513, 8.023], [1.086, 4.467, 7.932], [6.609, 2.054, 5.371], [2.963, 7.455, 6.053], [5.289, 7.191, 9.426], [4.731, 3.863, 5.746], [5.765, 2.561, 12.051], [4.595, 5.733, 9.546], [4.02, 1.155, 5.217], [2.427, 5.953, 11.801], [1.161, 7.046, 11.81], [6.653, 9.005, 10.625], [8.201, 5.135, 7.052], [9.337, 1.757, 5.623], [6.716, 5.608, 6.484], [10.437, 2.843, 11.729], [8.079, 3.522, 7.08], [2.84, 0.066, 7.255], [6.01, 0.874, 8.246], [7.403, 9.694, 17.657], [5.057, 2.26, 5.904], [9.622, 5.495, 6.282], [9.397, 3.618, 10.752], [6.123, 1.017, 11.452], [3.342, 8.028, 7.53], [1.396, 0.926, 5.176], [5.08, 5.308, 6.471], [5.261, 4.6, 14.438], [6.325, 4.023, 11.627], [7.493, 1.018, 7.567], [4.355, 8.15, 11.697], [3.798, 4.012, 14.317], [1.676, 6.366, 6.07], [3.179, 5.898, 10.348], [7.674, 8.16, 11.615], [9.786, 2.985, 9.299], [4.261, 6.503, 5.673], [3.879, 9.47, 9.673], [0.177, 1.358, 14.734], [0.707, 5.04, 6.42], [0.218, 8.216, 11.065], [0.707, 1.94, 7.448], [2.256, 1.796, 12.323], [5.08, 1.998, 7.516], [4.904, 0.218, 12.081], [8.888, 3.957, 22.029], [5.366, -0.579, 19.796], [6.901, 1.901, 18.529], [3.636, 1.37, 23.134], [7.136, 1.371, 23.136], [1.858, 1.389, 19.653], [5.385, 5.32, 23.509], [1.895, 8.005, 18.09], [1.889, 9.324, 19.901], [5.493, 8.731, 16.048], [8.881, 4.125, 19.9], [8.883, 8.099, 18.034], [0.132, 8.094, 21.753], [8.889, 2.515, 23.558], [3.636, 8.093, 21.75], [-0.009, 4.137, 17.858], [4.102, 1.94, 18.385], [3.64, 5.371, 21.55], [2.416, 1.802, 16.066], [2.816, 7.3, 16.38], [7.13, 8.092, 21.751], [8.881, 9.206, 22.036], [7.134, 5.373, 21.55], [8.882, 0.071, 23.508], [1.966, 4.191, 19.794], [0.108, 5.483, 19.378], [5.384, 9.209, 22.039], [7.141, 2.843, 21.742], [1.885, 2.512, 23.552], [0.217, 0.204, 19.432], [2.643, -0.551, 17.569], [5.596, 2.862, 17.325], [7.32, 4.214, 17.764], [0.136, 5.374, 21.549], [5.389, 3.959, 22.027], [5.385, 0.074, 23.515], [0.133, 6.616, 23.139], [9.038, 1.343, 19.642], [3.635, 6.617, 23.139], [6.466, 6.856, 18.241], [8.88, 7.761, 23.563], [5.383, 4.498, 19.94], [7.237, 0.182, 19.477], [3.879, 7.337, 18.696], [7.155, 5.388, 19.38], [0.134, 1.37, 23.133], [1.884, 5.317, 23.505], [3.638, 2.841, 21.74], [1.884, 0.071, 23.506], [0.132, 0.122, 21.549], [8.403, 7.437, 16.242], [8.884, 2.78, 18.224], [7.131, 6.617, 23.14], [8.866, 6.619, 19.406], [1.103, 0.244, 16.223], [1.884, 9.204, 22.034], [4.894, 6.965, 16.969], [3.567, 5.474, 19.462], [1.738, 6.633, 19.588], [0.216, 1.413, 17.688], [0.083, 9.32, 17.862], [8.823, 9.337, 19.854], [3.642, 0.122, 21.552], [1.884, 7.76, 23.562], [3.498, 0.21, 19.306], [0.458, 9.21, 15.121], [7.132, 0.123, 21.552], [0.136, 2.842, 21.738], [5.381, 7.764, 23.568], [1.888, 3.956, 22.027], [8.885, 5.319, 23.507], [5.387, 2.517, 23.554], [0.249, 3.898, 15.022], [7.582, -0.365, 15.055], [9.602, 5.54, 16.031], [6.963, 1.641, 14.148], [5.83, 0.987, 16.271], [0.143, 6.785, 17.614], [3.069, 9.143, 13.867], [6.037, 3.485, 15.362], [4.894, 7.912, 13.72], [10.24, 6.68, 14.437], [1.741, 7.527, 14.471], [8.749, 2.53, 16.233], [7.069, 8.032, 13.097], [2.078, 2.893, 14.266], [2.005, 2.808, 18.013], [8.602, 2.859, 13.752], [4.168, 4.728, 17.627], [5.295, 6.088, 15.146], [8.981, 8.49, 14.383], [2.897, 10.1, 11.971]]}, "notes_on_the_results": {"known_limit": "Where our DFT code holds a lanthanide's 4f shell in the core, it uses pslibrary's PAW files with an added f projector. That projector was set by agreement with VASP, so a repeat in VASP isn't wholly independent. "}, "run_times": ["melt and quench of 2 cells with the learned potential PET-MAD, 64 runs (164 atoms): 2,412 to 5,199 s each on 4 vCPUs (AMD EPYC, Intel Xeon).", "r²SCAN relaxation in our DFT code, 128 runs (164 atoms): 117 to 1,041 s each on 16 vCPUs (AMD EPYC, Intel Xeon).", "HSE06 single point in our DFT code, 4 runs (164 atoms): 493 to 879 s each on 16 vCPUs (AMD EPYC, Intel Xeon)."]}